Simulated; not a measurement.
{"formula": "SrBi2ScO6", "space_group": "R3", "property": "magnetic moments under pressure", "method": {"name": "r²SCAN, from cells of slightly less and more volume with the shape and atoms relaxed, at 0 K", "program": "dft", "known_error": "In our tests of r²SCAN on three strongly magnetic metals, the net moment's fall with pressure was within 12% of the measured one in two of them, but three times too small in YFe₂, and in 29 crystals whose d ln m/d ln V was 1 or more, another meta-GGA found no magnetic order in half, and typically differed by a factor of two in the rest."}, "notes": ["The values leave out spin–orbit coupling.", "The remaining notes are on the crystal's structure and ground state.", "Without a U, r²SCAN can turn an insulating oxide or halide with moments into a metal.", "r²SCAN can give a metal moments that are too large, or that the real one lacks, and can choose the wrong order."], "caution": "The crystal's structure or ground state is in some doubt; see the notes after the results.", "structure": {"cell": {"a": 5.852, "c": 15.33}, "sites": [["Sr", "3a", 0, 0, 0], ["Bi", "3a", 0, 0, 0.2193], ["Bi", "3a", 0, 0, 0.7286], ["Sc", "3a", 0, 0, 0.5173], ["O", "9b", 0.0124, 0.3836, 0.7918], ["O", "9b", 0.0827, 0.7046, 0.2837]], "relaxed_in": "r²SCAN", "starting_structure": "a calculated one from the Alexandria database"}, "values": {"log_moment_slope_with_log_volume": -0.08, "hydrostatic_bulk_modulus_GPa": 108}, "ground_state": {"method": "r²SCAN", "program": "dft", "energy_above_hull_meV_per_atom": 129, "magnetic_order": "ferromagnetic", "kind_of_order_is_decided_in_this_method": false}, "notes_on_the_results": {"notes": ["With 2% less and more volume (steps of 0.02 in ln V), and the shape and atoms relaxed, in the same magnetic order, the pressure changes by +2.20 and −2.12 GPa, which is a bulk modulus of 108 GPa. Each 1% of volume changes a by 0.19% and c by 0.63%.", "The integral of the spin density's size, which is 0.11 μB per atom, changes by +0.21% when squeezed and by −0.09% when stretched, so d ln m/d ln V is −0.08. The net moment changes by +0.005 and −0.004 μB per formula unit.", "The remaining notes are on the crystal's structure and ground state.", "The magnetic order is undecided, since the lowest states are too close to rank with confidence.", "By the formula's charges, its Bi has a partly filled s shell, so in the real crystal those ions may split into two valences, and have no moments. In our tests the lowest forms of BaBiO₃, SrBiO₃ and BiO₂ had two Bi sites and no moments."]}, "run_times": {"this_property": ["r²SCAN relaxation in a fixed cell, 7 runs (10 atoms, 9×9×9 k-mesh, spin-polarised): from 68 s (4 steps) to 1.8 min (6 steps) on 16 vCPUs (Intel Xeon), summing to 9.9 min."]}}